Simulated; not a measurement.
{"formula": "C9H9N", "space_group": "P2_1/c", "property": "electric field gradients and quadrupole couplings", "method": {"name": "r²SCAN+rVV10", "program": "dft", "known_error": "In our tests on 74 crystals, 83 quadrupole couplings of various elements lay typically 10% from the measured ones, and within 25% four times in five, though small ones can be far off."}, "notes": ["The gradients are for atoms at rest. Vzz is the tensor's principal value of largest size. A coupling is the size of eQVzz/h, for the isotope's tabulated quadrupole moment Q (Stone, IAEA, INDC(NDS)-0833, 2021). A site's number counts its element's sites in the structure's order.", "Our tests had no ²H, and no ¹⁴N in a molecule. Where water or a CH₃, NH₃ or NH₄ group turns, a measured coupling is an average, and can be far smaller.", "The remaining notes are on the crystal's structure and ground state.", "In a crystal of molecules, the gap in r²SCAN+rVV10 was typically 35 to 45% narrower than by G₀W₀ in our tests."], "structure": {"cell": {"a": 8.631, "b": 12.68, "c": 7.121, "beta": 115.08}, "sites": [["C", "4e", 0.0114, 0.1447, 0.2035], ["C", "4e", 0.0612, 0.5501, 0.2708], ["C", "4e", 0.0802, 0.7377, 0.3156], ["C", "4e", 0.1727, 0.1451, 0.1951], ["C", "4e", 0.2209, 0.5521, 0.2673], ["C", "4e", 0.2395, 0.7336, 0.31], ["C", "4e", 0.3101, 0.144, 0.1881], ["C", "4e", 0.3044, 0.0458, 0.7374], ["C", "4e", 0.3397, 0.6678, 0.8274], ["H", "4e", -0.0059, 0.0236, 0.7571], ["H", "4e", 0.0289, 0.6878, 0.8378], ["H", "4e", 0.2331, 0.1167, 0.737], ["H", "4e", 0.357, 0.6243, 0.9673], ["H", "4e", 0.3157, 0.0423, 0.5902], ["H", "4e", 0.2725, 0.6157, 0.695], ["H", "4e", 0.4342, 0.143, 0.1855], ["H", "4e", 0.4339, 0.0536, 0.8598], ["H", "4e", 0.4648, 0.6863, 0.8336], ["N", "4e", 0.3086, 0.6424, 0.2885]], "relaxed_in": "r²SCAN+rVV10", "starting_structure": "a measured one from the Crystallography Open Database"}, "values": {"sites": {"C1": {"Vzz_1e21_V_per_m2": 2.75, "asymmetry": 0.73}, "C2": {"Vzz_1e21_V_per_m2": 2.19, "asymmetry": 0.24}, "C3": {"Vzz_1e21_V_per_m2": 2.15, "asymmetry": 0.25}, "C4": {"Vzz_1e21_V_per_m2": -2.34, "asymmetry": 0.06}, "C5": {"Vzz_1e21_V_per_m2": 3.12, "asymmetry": 0.5}, "C6": {"Vzz_1e21_V_per_m2": 3.24, "asymmetry": 0.48}, "C7": {"Vzz_1e21_V_per_m2": -3.11, "asymmetry": 0.23}, "C8": {"Vzz_1e21_V_per_m2": 0.72, "asymmetry": 0.38}, "C9": {"Vzz_1e21_V_per_m2": 0.82, "asymmetry": 0.43}, "H1": {"Vzz_1e21_V_per_m2": 2.93, "asymmetry": 0.08, "isotope": "2H", "quadrupole_coupling_size_MHz": 0.203, "highest_NQR_line_MHz": 0.156}, "H2": {"Vzz_1e21_V_per_m2": 2.93, "asymmetry": 0.08, "isotope": "2H", "quadrupole_coupling_size_MHz": 0.203, "highest_NQR_line_MHz": 0.156}, "H3": {"Vzz_1e21_V_per_m2": 2.83, "asymmetry": 0.04, "isotope": "2H", "quadrupole_coupling_size_MHz": 0.196, "highest_NQR_line_MHz": 0.149}, "H4": {"Vzz_1e21_V_per_m2": 2.77, "asymmetry": 0.02, "isotope": "2H", "quadrupole_coupling_size_MHz": 0.192, "highest_NQR_line_MHz": 0.145}, "H5": {"Vzz_1e21_V_per_m2": 2.75, "asymmetry": 0.03, "isotope": "2H", "quadrupole_coupling_size_MHz": 0.19, "highest_NQR_line_MHz": 0.144}, "H6": {"Vzz_1e21_V_per_m2": 2.76, "asymmetry": 0.03, "isotope": "2H", "quadrupole_coupling_size_MHz": 0.191, "highest_NQR_line_MHz": 0.145}, "H7": {"Vzz_1e21_V_per_m2": 2.64, "asymmetry": 0.0, "isotope": "2H", "quadrupole_coupling_size_MHz": 0.183, "highest_NQR_line_MHz": 0.137}, "H8": {"Vzz_1e21_V_per_m2": 2.78, "asymmetry": 0.04, "isotope": "2H", "quadrupole_coupling_size_MHz": 0.192, "highest_NQR_line_MHz": 0.146}, "H9": {"Vzz_1e21_V_per_m2": 2.84, "asymmetry": 0.04, "isotope": "2H", "quadrupole_coupling_size_MHz": 0.196, "highest_NQR_line_MHz": 0.149}, "N": {"Vzz_1e21_V_per_m2": -8.88, "asymmetry": 0.16, "Vzz_axis": "along a", "isotope": "14N", "quadrupole_coupling_size_MHz": 4.39, "highest_NQR_line_MHz": 3.47}}}, "ground_state": {"method": "r²SCAN+rVV10", "program": "dft", "energy_above_hull_meV_per_atom": 242, "magnetic_order": "none"}, "notes_on_the_results": {"notes": ["By Löwdin's projections, N's p orbital along the axis of Vzz holds 1.60 electrons, and the two across it 1.16 each on average. These counts move charge from anions to cations, so they compare only between sites with like neighbours, and to about 0.03 electron. In our tests such counts followed large changes of a gradient, but not always those of about 10%.", "The remaining notes are on the crystal's structure and ground state.", "Its volume ends 6% smaller than in the measured structure from which it began. The calculation leaves out thermal and zero-point expansion."]}, "run_times": {"this_property": ["r²SCAN+rVV10 single point with electric field gradients (76 atoms, 60 k-points): 27 s on 16 vCPUs (Intel Xeon).", "r²SCAN+rVV10 single point (76 atoms, 60 k-points): 32 s on 16 vCPUs (Intel Xeon).", "Together these used 16 vCPU-minutes."]}}